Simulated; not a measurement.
{"title": "F• breaking the Si–Si back bond of (*Ge)(*Si)(*SiF)SiF, on Si(100)-(2×1), with one F on each dimer atom", "sort": "a radical's attack on a back bond", "process": "chemical etching, by neutral molecules or atoms in a vacuum, with no ions, light or solvent", "equation": "(*Ge)(*Si)(*SiF)SiF + F(g) → (*Ge)(*SiF)SiF₂ + *Si•", "notation": "A star marks an atom that is bound to the rest of the solid, a dot a dangling bond, and (g) one molecule or atom in the gas.", "surface": "Si(100)-(2×1), with one F on each dimer atom. Ge took the place of one of the Si atoms that bind the reacting atom to the solid.", "molecules": ["F, fluorine atom"], "series": [{"series": "A radical breaks one of a surface atom's bonds (the etchant: F; the surface: Si(100)-(2×1), with one F on each dimer atom; the site: 1; the atom's end groups: F; the atom's bonds to the solid: 3; the atom that the radical attacks: the reacting one; the atom's replaced neighbours: 1 Ge; the kind of bond: one to the solid)", "what_changes": "the bond", "here": "to *Si (a back bond)"}, {"series": "A radical breaks one of a surface atom's bonds (the etchant: F; the surface: Si(100)-(2×1), with one F on each dimer atom; the site: 1; the atom's end groups: F; the atom's bonds to the solid: 3; the atom that the radical attacks: the reacting one; the kind of bond: one to the solid)", "what_changes": "the atom's replaced neighbours, and where an atom has unlike bonds the one that breaks", "here": "1 Ge, bond to *Si (a back bond)"}, {"series": "A radical breaks one of a surface atom's bonds (the etchant: F; the surface: Si(100)-(2×1), with one F on each dimer atom; the site: 1; the atom's end groups at first: F; the atom that the radical attacks: the reacting one; the atom's replaced neighbours: 1 Ge; the kind of bond: one to the solid; the earlier steps' gas: F₂)", "what_changes": "the number of earlier steps on that atom, and where an atom has unlike bonds the one that breaks", "here": "0, (*Ge)(*Si)(*SiF)SiF, bond to *Si (a back bond)"}, {"series": "A radical breaks one of a surface atom's bonds (the etchant: X; the surface: Si(100)-(2×1), with one X on each dimer atom; the site: 1; the bond: to *Si (a back bond); the atom's end groups: X; the atom's bonds to the solid: 3; the atom that the radical attacks: the reacting one; the atom's replaced neighbours: 1 Ge)", "what_changes": "the halogen X", "here": "F"}], "method": {"slab": "The slab was cut from the bulk crystal, with 7 atomic layers and an H-capped back. The lowest 2 layers and their H are held. For this record DFT relaxed all but the 32 held atoms of the slab's 80 (GeSi₅₅H₁₆F₈), in a periodic cell of 10.87 by 10.87 Å at 90° (1.18 nm²) that is 25 Å high. The cell's sides and the held atoms' places were set beforehand, with our DFT code, another plane-wave PAW code.", "dft": "Plane-wave PAW DFT in VASP 6.6.1, with a cutoff of 500 eV, a 2×2 mesh of k-points shifted from Γ by 0.5 and 0.5 of a step, Gaussian smearing of 0.01 eV and a dipole correction. Each gas is one molecule in a box, at the same cutoff. The PAW datasets are VASP's F_GW_new, Ge_GW, H_GW and Si, whose projectors are applied in real space on slabs. Structures were converged on r²SCAN+rVV10's own forces, to 0.03 eV/Å unless a doubt says otherwise, by our optimiser, in which a learned potential only chooses the next point. Each energy is then a single point from a fresh start, with its total moment held at a whole number. Where a closed shell on a slab had orbitals that polarise easily, or a narrow gap, a start with opposed moments was tried too, and a triplet if that won, if the gap was narrow or, in r²SCAN+rVV10, if one atom had filled and empty levels close together. A molecule with a small gap was tried at other total moments. Other methods began from r²SCAN+rVV10's moments, and on a slab kept an open shell's total. The lowest state is given, and that search can miss a lower one. The values in HSE06-D3(BJ), rev-vdW-DF2 and RPBE are such single points on r²SCAN+rVV10's structures, and not those methods' own minima or saddles. RPBE has no dispersion term, so can put a state that dispersion binds, as it does a large adsorbed molecule, far too high. Short launches in RPBE start each run, seed its spins, and print the charges of r²SCAN+rVV10's orbitals, which they then hold still. Their energies and forces, of which VASP can warn, aren't used. HSE06's exact exchange is on VASP's coarser grid (PRECFOCK = Fast), which by an estimate puts about 1% of such cases off by 0.02 to 0.05 eV, or over 10% of a small value.", "search": "Paths were searched with the potential PET-MAD (PET-MAD-S 1.6, learned from r²SCAN without spin), with D3(BJ) added. From 1 choice of reacting atoms it relaxed 98 poses with the bonds half made, tried to climb from 7 of them to saddles, and drove the bonds from 26 other starts, and found 26 paths, repeats included. One of the lowest paths was then tried in DFT. A path, or another reaction altogether, may exist. Beside those counts, a second search from 23 new starts, with another learned potential, offered DFT no further path. Paths that begin after some other reaction were refused. Products with no other broken bond were also sought from every side of the bond. In a further try DFT led the etchant to the bond along 3 open lines, which PET-MAD had helped to choose. On a line, one of the etchant's atoms was held near points 0.2 Å apart while the rest relaxed roughly, and was then let go. Saddles were sought freely from the humps of any line that ended as asked. Of 3 starts, 3 gave the step's new bonds with no other change, and none took the etchant to another atom or bond. That gave no whole path that could be used.", "zero_point_terms": "They are harmonic, from the vibrations of 9 atoms at and around the reacting bonds, with all the others held. DFT's are from central differences of 0.03 Å, which soften the turning of an X–H, so that a free H₂'s or HF's reads up to about 200i cm⁻¹. "}, "known_errors": ["For five abstractions of H from silanes and germane by H or Br atoms in the gas, whose measured activation energies are 0.03 to 0.22 eV, r²SCAN+rVV10 and HSE06-D3(BJ) gave no barrier, and CCSD(T) on r²SCAN+rVV10's paths was 67% too low, so all missed our mark. The highest step of one atom's removal didn't predict the measured activation energies of eight whole etches of Si and SiO₂, and missed our mark. Three of those, all by halogens or their atoms, had a stage for which no path to a stable product was found, and the other five were off by 0.8 eV on average (about 80%). These checks, and any counts of repeated searches, are from calculations in our DFT code, another code. The quickest 26 of 28 steps that were searched afresh in both codes had the same sort of outcome, though in one a search found only a part of the path. Their r²SCAN+rVV10 barriers and other energies differed by a mean 0.018 eV (under 2%), and by at most 0.05 eV but for two reaction energies (0.13 and 0.28 eV), whose searches probably found different products. The other 2 weren't compared.", "In a random 44 steps with a whole barrier, a harder search from another seed moved that by a mean 0.04 eV (3%), and lowered no highest saddle by over 0.05 eV, but in two it found only a barrier 0.3 or 0.5 eV (5 or 48%) higher. Of eight with a partial or stray path, it lowered one by 1.05 eV (75% of those barriers' mean). Of 11 with no barrier, it gave a saddle in one. ", "Energies are electronic ones, extrapolated to no smearing, with no zero-point, thermal or entropy terms and no spin–orbit coupling. They hold for this slab and coverage, and the slab's size wasn't varied for this case.", "So the lack of a path doesn't show that this step is hard."], "doubts": ["Semilocal DFT spreads an unpaired electron too widely, which usually lowers a radical's barriers, and can remove them.", "Some of these results are doubtful; see the notes after them."], "reacting_bonds": {"mechanism_searched": "The radical binds to the reacting Si atom, and the bond parts. An attack on the bond's other atom is another step.", "where_the_product's_search_began": "directly", "bonds_to_form": ["Si49–F81"], "bonds_to_break": ["Si49–Si41"]}, "outcome": "No path for this step was found, so the barrier is unknown. The search ended thus: “The etchant had already reacted where the path began.” The product is the lowest that a separate search with the potential found, relaxed by DFT. One line along which DFT led the etchant ended with the step's bonds made and parted, but only after the etchant had bound to another atom and been led on from there.", "values": [{"quantity": "barrier", "definition": "No path was found.", "eV": null}, {"quantity": "reaction energy", "definition": "The energy of the surface after the step less that of the reactants apart. It's negative where the step releases energy.", "eV": {"r²SCAN+rVV10": -3.74, "HSE06-D3(BJ)": -3.49, "rev-vdW-DF2": -3.86, "RPBE": -3.37}, "agreement": "The slab's 3 methods with dispersion agree on the sign, and span 0.37 eV, or 10% of r²SCAN+rVV10's value. RPBE, without dispersion, has the same sign as r²SCAN+rVV10.", "zero_point_term_to_add_eV": {"r²SCAN+rVV10": 0.06}}], "states": {"about": "All of these are r²SCAN+rVV10's, unless a key names another method. An atom's number is its place in the cell, and a bonded neighbour is any atom within about 1.3 times the sum of the covalent radii, which at a saddle can be a mere contact. Energies count from the surface before the step, with any arriving gas far away. An atom's moment is that within its Voronoi cell. A slab's gap and edges are those of the whole thin slab at its k-points, surface states and underside included, so they aren't the material's own. Those points omit Γ, so they can overstate even the slab's gap, and serve only to compare states. The dipole is the whole cell's, and is positive where its positive end is on top. Bader's charges are left out where their basins were doubtful, and on a slab with covalent bonds between like atoms, where their signs can mislead. Hirshfeld's are on another scale, and are usually several times smaller. ", "in_order": [{"state": "the surface before the step", "is": "a minimum", "lengths_Å": {"Si49–Si41": 2.35}, "bonded_neighbours_Å": {"Si41": "Si49 2.35, Si50 2.35, Si37 2.36, Si34 2.37", "Si49": "F73 1.60, Si41 2.35, Si52 2.42, Ge48 2.39"}, "hirshfeld_charges_e": {"Si41": -0.01, "Si49": 0.2}, "gap_eV": {"r²SCAN+rVV10": 1.43, "HSE06-D3(BJ)": 1.88}, "band_edges_from_the_vacuum_eV": {"r²SCAN+rVV10": {"highest_filled": -6.74, "lowest_empty": -5.31}, "HSE06-D3(BJ)": {"highest_filled": -7.1, "lowest_empty": -5.21}}, "dipole_e_Å": -1.01}, {"state": "the arriving gas", "is": "an atom of F", "bonded_neighbours_Å": {"F81": "none"}, "hirshfeld_charges_e": {"F81": 0.0}, "moments_muB": {"molecule": 1.0, "F81": 1.0}}, {"state": "the surface after the step", "is": "a minimum", "energy_eV": -3.74, "lengths_Å": {"Si49–F81": 1.59, "Si49–Si41": 3.3}, "bonded_neighbours_Å": {"Si41": "Si37 2.32, Si50 2.34, Si34 2.34", "Si49": "F81 1.59, F73 1.61, Si52 2.39, Ge48 2.43", "F81": "Si49 1.59"}, "hirshfeld_charges_e": {"Si41": 0.02, "Si49": 0.33, "F81": -0.17}, "moments_muB": {"cell": 1.0, "Si41": 0.55}, "gap_eV": {"r²SCAN+rVV10": 0.68, "HSE06-D3(BJ)": 1.03}, "band_edges_from_the_vacuum_eV": {"r²SCAN+rVV10": {"highest_filled": -6.41, "lowest_empty": -5.72}, "HSE06-D3(BJ)": {"highest_filled": -6.72, "lowest_empty": -5.69}}, "dipole_e_Å": -1.03}]}, "structures": {"about": "Positions in Å of the reacting groups and the atoms that hold them, with the vacuum along +z. The minima and saddles are r²SCAN+rVV10's. The slab is periodic in its plane, so two bonded atoms may be printed a cell apart.", "the surface before the step": "Si34 2.72 8.15 12.46; Si37 5.44 5.43 12.25; Si41 4.14 6.74 13.72; Ge48 1.40 4.03 13.77; Si49 3.26 4.95 14.96; Si50 5.94 7.65 14.93; Si52 4.95 3.21 14.93; F73 2.89 5.34 16.47", "the surface after the step": "Si34 2.70 8.18 12.43; Si37 5.41 5.42 12.24; Si41 4.17 6.81 13.63; Ge48 1.44 4.04 13.83; Si49 3.13 4.34 15.55; Si50 5.92 7.64 14.95; Si52 5.08 3.08 14.98; F73 2.58 3.37 16.71; F81 3.26 5.75 16.29"}, "notes_on_the_results": {"doubts": ["One of the potential's lowest adsorbed complexes reacted as DFT relaxed it, by this step or another, so there may be a way with no barrier."]}, "run_times": ["search for the step's paths with the learned potential PET-MAD and D3(BJ), 2 runs (81 atoms): 1,239 to 2,878 s each on 16 vCPUs (AMD EPYC).", "starts for a second search with the learned potential PET-MAD and D3(BJ), 2 runs (81 atoms): 60 to 97 s each on 8 vCPUs (AMD EPYC, Intel Xeon).", "searches for saddles and their ends with a learned potential, and not DFT, 2 runs (81 atoms): 11 to 44 s each on one shared H100.", "search for the lowest product with the learned potential PET-MAD and D3(BJ) (81 atoms): 191 s on 16 vCPUs (AMD EPYC).", "single points on a second search's paths with the learned potential PET-MAD and D3(BJ) (81 atoms): 39 s on 4 vCPUs (Intel Xeon).", "single points of a molecule or a capped cluster in HSE06-D3(BJ), ωB97M-V, r²SCAN+rVV10, in a triple-zeta basis, in PySCF, 2 runs (28 to 29 atoms): 263 to 660 s each on 16 vCPUs (AMD EPYC).", "single points of a molecule or a capped cluster in HSE06-D3(BJ), ωB97M-V, r²SCAN+rVV10, in a triple-zeta basis, in PySCF (1 atoms): 9 s on 8 vCPUs (Intel Xeon).", "search for open lines to the bond with the learned potential PET-MAD and D3(BJ) (81 atoms): 917 s on 16 vCPUs (AMD EPYC).", "search for an intact product with the learned potential PET-MAD and D3(BJ) (81 atoms): 291 s on 16 vCPUs (Intel Xeon)."]}